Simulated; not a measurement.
{"formula": "Cu2ZnSiS4", "space_group": "Pmn2_1", "property": "point defect", "of": {"defect": "Cu on Zn's site"}, "method": {"name": "HSE06 supercell at one k-point, with the atoms held where r²SCAN left them after a search in PBEsol, and corrected for its size", "program": "VASP 6.6.1, with our DFT code for the band gap and the permittivities, and pydefect 0.10.1 for the correction", "known_error": "This sort of defect wasn't checked systematically, but donors' levels deeper than 0.1 eV were 0.3 eV from measured ones on average, and anion vacancies' 0.5 eV."}, "notes": ["Charges from +1 to −3 were calculated, in a supercell of 64 atoms whose images lie 11.5 Å apart. There, at one mean-value k-point, away from Γ, VASP relaxed 13 defect structures with PBEsol, and then, with r²SCAN, the best at each charge that the defect held. A relaxation stops, often at its first step in the second functional, once it is predicted to gain under 4 meV more in the first or 8 meV in the second, and that gain is counted. One that runs out of steps may have up to 50 meV left. The size correction (after Kumagai and Oba) uses a static permittivity of 8.2 to 9.2 by axis.", "Where Cu has a partly filled d or f shell, its levels are less sure, since its structures and spins are r²SCAN's, and a hybrid too can misplace such a shell.", "Only the nearest neighbours are listed, so longer bonds may be left out.", "The remaining notes are on the crystal's structure and ground state.", "r²SCAN puts Cu's and Ag's filled d levels too high, so such a compound's gap is typically 0.6 to 1.1 eV too narrow, and can close."], "caution": "Some of these results are doubtful; see the notes after them.", "values": {"host_band_gap_eV": 2.67, "stable_charges": [0, -1], "transition_levels": [{"charges": "0/-1", "above_valence_band_eV": null, "below_conduction_band_eV": null}]}, "structure": {"cell": {"a": 7.311, "b": 6.41, "c": 6.116}, "sites": [["Cu", "4b", 0.248, 0.1717, 0], ["Zn", "2a", 0, 0.3483, 0.4908], ["Si", "2a", 0, 0.6702, 0.9897], ["S", "2a", 0, 0.3553, 0.8738], ["S", "2a", 0, 0.6804, 0.3405], ["S", "4b", 0.2371, 0.8341, 0.8712]], "relaxed_in": "r²SCAN", "starting_structure": "a measured one from the Crystallography Open Database"}, "ground_state": {"method": "r²SCAN", "program": "our DFT code", "energy_above_hull_meV_per_atom": 0, "magnetic_order": "none"}, "notes_on_the_results": {"notes": ["VASP then ran HSE06 on three of the defect's structures and on the perfect cell, with the atoms held. Those are the states that were stable in r²SCAN or might become so, and the hybrid hasn't tested any other charge. The valence-band top is the perfect cell's highest level, moved by r²SCAN's step from its k-point to the true top, and the gap of 2.7 eV is HSE06's by our DFT code.", "A carrier is widely spread in the hybrid. In so small a cell its exchange with itself and the size correction then make its level too deep, so that isn't settled. In our tests such acceptors came out 0.15 to 0.35 eV deeper than measured.", "As the Fermi level rises through the gap, the defect's charge goes from 0 to −1. (0/−1) isn't settled, and came out 0.28 eV above the valence-band top and 2.39 eV below the conduction-band bottom. No positive state was found to be stable in the gap (though the crossing (+1/0) lies only 0.09 eV inside the valence band).", "Counting from the valence-band top, the study from r²SCAN's energies, in the same gap, has (0/−1) at 0.14 eV.", "At a charge of −1, it has 4 S at 2.28 to 2.33 Å, where Zn had 4 S at 2.32 to 2.37 Å. At a charge of 0, with one unpaired electron, it has 4 S at 2.28 to 2.32 Å, where Zn had 4 S at 2.32 to 2.37 Å.", "At a charge of 0 a carrier has a wide orbital, which in so small a cell gains up to 0.11 eV too much by exchange with itself, so it may be bound that much less.", "HSE06 often makes so wide a gap too narrow, by a few tenths of an eV or, in the widest, by over 2 eV, so levels may lie further from one edge or both than is given, and one just inside the true gap may be missed.", "Another form of this crystal is 2 meV per atom lower, so this one may be unstable to a distortion that this supercell can't hold."]}, "run_times": {"this_property": ["Our DFT code, r²SCAN single point (16 atoms, 36 k-points): 14 s on 4 vCPUs (AMD EPYC).", "Our DFT code, HSE06 single point with band energies (16 atoms, 36 k-points, bands at 1 k-point): 91 s on 16 vCPUs (AMD EPYC).", "Our DFT code, r²SCAN single point with band energies (16 atoms, 64 k-points, bands at 4 k-points): 20 s on 4 vCPUs (AMD EPYC).", "Our DFT code, r²SCAN DFPT Γ-point phonons, permittivity and Born charges with their ground state (16 atoms, 54 k-points, 54-point k-mesh for the density and further k-points of its own for the field's response): 68 s on 16 vCPUs (AMD EPYC).", "pydefect, finite-size charge corrections, 15 runs: 2 to 3 s each on 4 vCPUs (AMD EPYC), summing to 32 s.", "Its runs, timed or not, include those on the perfect crystal, and the semilocal search for the defect's structures."]}}